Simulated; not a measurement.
{"formula": "BaLaS2", "space_group": "P6_3/mmc", "property": "relaxed structure and formation energy", "method": {"name": "r²SCAN+rVV10", "program": "dft"}, "notes": ["A learned potential took the relaxation's first steps, and DFT finished it. No distortion of lower symmetry was looked for, except any that an order of spins or orbitals brings, so the crystal may be unstable against one.", "The hull is built from a list of measured and predicted phases of these elements, in the same method. Most of those were relaxed by a learned potential and then loosely by DFT, which in a few left the potential's cell as it was.", "The states at the Fermi level are averaged over about 0.1 eV.", "The formation energy is relative to bcc Ba, double hcp La and orthorhombic S₈."], "caution": "Some of these results are doubtful; see the notes after them.", "values": {"formation_energy_eV_per_atom": -2.408, "energy_above_hull_meV_per_atom": 50, "cohesive_energy_eV_per_atom": 5.56, "band_gap_eV": 0.0, "states_at_fermi_level_per_eV_per_atom": 0.47, "unenhanced_sommerfeld_coefficient_mJ_per_K2_per_mol_of_atoms": 1.11, "density_g_per_cm3": 4.99, "volume_Å3_per_atom": 28.31, "magnetic_order": "none", "dimensions_of_bonding": 3, "is_polar": false, "nearest_neighbours_Å": {"La–S": 2.95, "Ba–S": 3.16}, "neighbours": {"Ba": "6 S at 3.16 Å [BaS₆ trigonal prism]", "La": "6 S at 2.95 Å [LaS₆ octahedron]", "S": "3 La at 2.95 Å and 3 Ba at 3.16 Å"}, "lowest_mixture_of_other_formulas": [{"formula": "BaS", "space_group": "Fm-3m", "share_of_atoms": 0.5, "formation_energy_eV_per_atom": -2.448, "structure_is_from": "the Materials Project"}, {"formula": "LaS", "space_group": "Fm-3m", "share_of_atoms": 0.5, "formation_energy_eV_per_atom": -2.466, "structure_is_from": "the Materials Project"}], "energy_above_that_mixture_meV_per_atom": 50}, "structure": {"cell": {"a": 4.241, "c": 14.543}, "sites": [["Ba", "2c", "1/3", "2/3", 0.25], ["La", "2a", 0, 0, 0], ["S", "4f", "1/3", "2/3", 0.6126]], "relaxed_in": "r²SCAN+rVV10", "before_relaxation": {"source": "a calculated one from the Alexandria database", "space_group": "P6_3/mmc", "cell": {"a": 4.275, "c": 14.582}, "sites": [["Ba", "2c", "1/3", "2/3", 0.25], ["La", "2a", 0, 0, 0], ["S", "4f", "1/3", "2/3", 0.611]]}}, "notes_on_the_results": {"notes": ["Through its 6 S, Ba shares edges with 6 Ba and 6 La, and corners with 6 La. Through its 6 S, La shares edges with 6 Ba and 6 La, and corners with 6 Ba.", "Another structure of this formula, one from Alexandria in space group R-3m, lies 23 meV per atom below the crystal. That structure has a formation energy of −2.430 eV per atom and 28.3 Å³ per atom, and is listed with 4 atoms in its primitive cell. On its own mesh of k-points, that structure's gap is zero in r²SCAN+rVV10.", "No lower state came from starting with parallel or opposed spins."], "on_the_method": {"known_error": "On compounds with a large volume per atom in our tests, it missed measured formation enthalpies by 0.06 eV per atom and volumes by 1.7% on average. Its competing phases and elements may have used any of our builds. Put on one zero, their energies agreed within 0.13 meV per atom in nine of ten, but about one magnetic run in fifty ended in another state."}}, "run_times": {"relaxation_and_ground_state": ["The learned potential PET-MAD, first guess at the structure, which DFT may not use (8 atoms): 13 s on 4 vCPUs (AMD EPYC).", "r²SCAN+rVV10 single point, 9 runs (8 atoms): from 8 s (243 k-points, light settings) to 17 s (54 k-points, spin-polarised) on 4 vCPUs (Intel Xeon), summing to 1.9 min.", "r²SCAN+rVV10 single point, 3 runs (16 atoms, spin-polarised, light settings): from 12 s to 15 s (both of those: 150 k-points) on 16 vCPUs (AMD EPYC), summing to 39 s.", "r²SCAN+rVV10 relaxation (8 atoms, 243 k-points, 4 steps): 7 s on 16 vCPUs (Intel Xeon).", "r²SCAN+rVV10 single point with band energies (8 atoms, 243 k-points, bands at 108 k-points): 8 s on 16 vCPUs (AMD EPYC).", "Together these used 23 vCPU-minutes."]}}